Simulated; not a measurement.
{"what": "The passage of one Cu atom through graphene with a single C vacancy, at 4% biaxial tension.", "series": ["Metals through graphene with a single C vacancy, at 4% biaxial tension (the metal changes)", "Cu through graphene with a single C vacancy, under biaxial tension (the strain changes)"], "method": "Plane-wave PAW DFT in our DFT code, with a smooth cutoff about 450 eV, Gaussian smearing of 0.05 eV, a dipole correction and a search for lower electronic states at each minimum and top. Structures, and every value that names no other method, are from r²SCAN+rVV10 on a shifted 2×2 k-mesh, at its own lattice constant. The values of HSE06+rVV10, rev-vdW-DF2, RPBE are single points at those structures, and not their own minima or saddles. HSE06's rVV10 has our DFT code's own fitted damping. RPBE has no dispersion. Each value under energies includes the change that r²SCAN+rVV10 gave on a shifted 4×4 k-mesh. The periodic cell is neutral, with one guest, and the sheet free-standing, with no substrate, metal film or field. Energies are static, with no zero-point or thermal terms, and with collinear spin and no spin–orbit coupling.", "search": "The learned potential PET-MAD-S 1.6 proposed the structures: it dropped the atom on up to ten spots of each face (or of one, where they're alike) and put it at 16 random places in the sheet, all within 2.3 Å of the defect's middle, and relaxed 1 way through, of which 1 had its minima relaxed in DFT. The minima and tops given here were then relaxed in r²SCAN+rVV10, with every atom free and the cell fixed, the tops by a climbing elastic band. The atom was also dropped into the widest channel in r²SCAN+rVV10 itself. The path is the lowest over all those hops, which may be joined through copies by symmetry. Hops that looked far lower than the highest weren't climbed. No path was tried on which the atom stays behind in place of one of the sheet's, so a lower route may exist.", "lab_check": "The barriers are unchecked, as we found no measured one for a metal's passage through a known opening. Against related measurements, mostly on supported sheets or bulk crystals, r²SCAN+rVV10 missed two of our marks. Taking a top under the free atom's energy plus 0.3 eV as passable, it gave 4 of 5 reported outcomes (3 of them inferred with DFT's help), but not the only one that was blocked, Au at bilayer silica. For K on graphene it gave a binding 46% (0.46 eV) stronger, and a height just over 7% lower, than those on graphite, against marks of 25% and 7%. It met our marks on 6 bond lengths in graphene's holes (1.2% off on average; 4 are EXAFS fits of N-doped carbon powders) and on adatoms' sites and magnetism (5 of 6 right, but not Co's site).", "known_errors": "The search can miss a lower path or minimum. A second one, with other random starts and twice the effort, moved 5 of 58 random cases' barriers by over 0.1 eV: one down by 0.4 eV (53%), and four up by 8 to 14%. Another learned potential led DFT to a barrier over 0.1 eV lower in 2 of 27 (by 4 to 5%), and to such a deeper minimum in 1 of 28 (by 7% of its binding). Cells about twice as large moved 10 barriers by 0.05 eV on average (1.5% of their mean, but 45% of the smallest), and their binding energies by up to 7%, though the cases that depend most on the k-mesh weren't among them. In 4 cases VASP, on the same structures, differed by up to 0.02 eV in the barrier (at most 8%) and up to 0.13 eV in the binding energy (29% of that one).", "definitions": "A minimum counts if the guest has pulled none of the sheet's atoms from its place and lies within 3.1 Å of the defect's axis, or else only where no other was found. A landing is the lowest such one that an atom dropped from that side relaxed into, which can lie within the sheet, or at which the proposed paths stopped at over 0.5 Å from the middle on that side, if the way from there has the same top. A barrier is the path's top over that landing, so it leaves out the energy to get away again afterwards. The binding energy is the free atom's and the empty sheet's, less that of the deepest minimum that counts, which needn't lie on the path. A height is over the sheet's middle plane, as that lies about the atom. The solid metal is fcc Cu.", "empty_sheet": {"cell": "C71", "unstrained_lattice_constant_A": 2.455, "faces_are_alike": true, "widest_straight_channel_radius_to_the_nuclei_A": 1.65, "buckling_A": 0.0, "cell_moment_muB": {"r²SCAN+rVV10": 2.0, "HSE06+rVV10": 2.0, "rev-vdW-DF2": 2.0, "RPBE": 2.0}, "work_function_of_the_upper_face_eV": 4.64, "about": "This is the lowest form that was found from starts near the plain cut. One whose atoms have hopped to other sites could be lower.", "largest_move_as_the_opening_relaxed_A": 0.21}, "free_atom_moment_muB": {"r²SCAN+rVV10": 1.0, "HSE06+rVV10": 1.0, "rev-vdW-DF2": 1.0, "RPBE": 1.0}, "outcome": "In r²SCAN+rVV10 the opening holds the atom 4.3 eV more tightly than the perfect sheet does, so getting away costs more than passing.", "energies": {"barrier_from_above_eV": {"r²SCAN+rVV10": 0.53, "HSE06+rVV10": 0.55, "rev-vdW-DF2": 0.58, "RPBE": 0.7}, "binding_energy_eV": {"r²SCAN+rVV10": 5.09, "HSE06+rVV10": 4.68, "rev-vdW-DF2": 4.67, "RPBE": 3.98}, "top_over_the_free_atom_eV": {"r²SCAN+rVV10": -4.56, "HSE06+rVV10": -4.14, "rev-vdW-DF2": -4.09, "RPBE": -3.28}, "deepest_minimum_over_the_solid_metal_eV": {"r²SCAN+rVV10": -0.95}, "top_over_the_solid_metal_eV": {"r²SCAN+rVV10": -0.42}, "deepest_minimum_over_an_adatom_on_the_perfect_sheet_eV": {"r²SCAN+rVV10": -4.31, "HSE06+rVV10": -4.3, "rev-vdW-DF2": -4.14, "RPBE": -3.94}, "top_over_an_adatom_on_the_perfect_sheet_eV": {"r²SCAN+rVV10": -3.78, "HSE06+rVV10": -3.75, "rev-vdW-DF2": -3.57, "RPBE": -3.24}}, "agreement": {"barrier_from_above": "The 4 functionals span 0.17 eV (32% of r²SCAN+rVV10's value), and agree on the sign.", "binding_energy": "The 4 functionals span 1.11 eV (22% of r²SCAN+rVV10's value), and agree on the sign.", "top_over_the_free_atom": "The 4 functionals span 1.28 eV (28% of r²SCAN+rVV10's value), and agree on the sign."}, "rates": {"about": "log₁₀ of the passages a second of an atom at the upper landing, by Arrhenius's law with an assumed, and not calculated, attempt frequency of 10¹³ per second. It leaves out getting away on the far side, and the atom's leaving by easier ways.", "at_100_C": {"r²SCAN+rVV10": 5.8, "HSE06+rVV10": 5.6, "rev-vdW-DF2": 5.2, "RPBE": 3.5, "spread_in_decades": 2.3}, "at_400_C": {"r²SCAN+rVV10": 9.0, "HSE06+rVV10": 8.9, "rev-vdW-DF2": 8.7, "RPBE": 7.8, "spread_in_decades": 1.3}}, "landing_from_above": {"height_A": 0.81, "nearest_neighbours_A": {"C": [1.85, 1.86, 1.86]}, "guest_hirshfeld_moment_muB": 0.83, "guest_bader_charge_e": 0.67, "largest_move_of_a_sheet_atom_A": 0.19, "cell_moment_muB": {"r²SCAN+rVV10": 3.0, "HSE06+rVV10": 3.0, "rev-vdW-DF2": 2.96, "RPBE": 2.99}, "work_function_of_the_upper_face_eV": 4.51}, "top_of_the_path": {"height_A": -0.0, "nearest_neighbours_A": {"C": [1.78, 1.78, 1.78]}, "guest_hirshfeld_moment_muB": 0.76, "guest_bader_charge_e": 0.63, "largest_move_of_a_sheet_atom_A": 0.14, "cell_moment_muB": {"r²SCAN+rVV10": 3.0, "HSE06+rVV10": 3.0, "rev-vdW-DF2": 2.97, "RPBE": 2.99}, "work_function_of_the_upper_face_eV": 4.69, "energy_of_bending_the_sheet_alone_eV": 0.41}, "path": {"about": "From above to below, in r²SCAN+rVV10, without the finer mesh. Energies count from the landing from above, and the images' include the smearing's entropy.", "steps": [{"minimum_eV": 0.0, "height_A": 0.81, "nearest_neighbours_A": {"C": [1.85, 1.86, 1.86]}}, {"hop": "climbed", "top_eV": 0.53, "images_height_A": [0.81, 0.57, -0.0, -0.6, -0.81], "images_eV": [0.0, 0.13, 0.53, 0.11, 0.0], "images_cell_moment_muB": [3.0, 3.0, 3.0, 3.0, 3.0]}, {"minimum_eV": 0.0, "height_A": -0.81, "nearest_neighbours_A": {"C": [1.85, 1.86, 1.86]}}], "crosses_this_far_from_the_axis_A": 0.0}, "structures": {"about": "Cartesian positions in Å, from r²SCAN+rVV10, of the guest and of 24 of the sheet's atoms about its way.", "cell": [[15.318, 0.0, 0.0], [-7.659, 13.265, 0.0], [0.0, 0.0, 14.0]], "empty": ["C 1.42 -0.82 0.00", "C -1.27 2.25 0.00", "C 0.03 1.68 0.00", "C -1.28 3.72 0.00", "C 1.29 -2.23 0.00", "C 2.57 -2.97 0.00", "C 2.57 0.00 0.00", "C 3.85 -0.74 0.00", "C 1.30 2.27 0.00", "C 2.57 1.50 0.00", "C 0.00 4.45 0.00", "C 1.30 3.74 0.00", "C 3.84 -2.22 0.00", "C 3.83 2.22 0.00", "C -3.86 -0.76 0.00", "C -3.85 -2.23 0.00", "C -2.59 -2.99 0.00", "C -2.58 -0.03 0.00", "C -1.44 -0.87 0.00", "C -3.82 2.20 0.00", "C -2.55 1.47 0.00", "C 0.00 -4.43 0.00", "C -1.32 -2.26 0.00", "C -0.01 -2.98 0.00"], "landing_from_above": ["Cu 0.00 0.00 0.90", "C 1.48 -0.85 0.17", "C -1.29 2.29 0.06", "C 0.00 1.71 0.17", "C -1.30 3.75 0.00", "C 1.34 -2.26 0.06", "C 2.60 -2.99 0.00", "C 2.63 -0.03 0.06", "C 3.89 -0.75 0.00", "C 1.29 2.29 0.06", "C 2.58 1.49 0.05", "C 0.00 4.46 -0.01", "C 1.29 3.75 0.00", "C 3.86 -2.23 -0.01", "C 3.83 2.21 0.01", "C -3.89 -0.75 0.00", "C -3.86 -2.23 -0.01", "C -2.60 -2.99 0.00", "C -2.63 -0.03 0.06", "C -1.48 -0.85 0.17", "C -3.83 2.21 0.00", "C -2.58 1.49 0.05", "C 0.00 -4.43 0.01", "C -1.34 -2.26 0.06", "C 0.00 -2.97 0.05"], "top_of_the_path": ["Cu 0.00 0.00 0.00", "C 1.54 -0.89 0.00", "C -1.30 2.32 0.00", "C 0.00 1.78 0.00", "C -1.30 3.77 0.00", "C 1.36 -2.29 0.00", "C 2.61 -3.01 0.00", "C 2.66 -0.03 0.00", "C 3.92 -0.76 0.00", "C 1.30 2.32 0.00", "C 2.58 1.49 0.00", "C 0.00 4.48 0.00", "C 1.30 3.77 0.00", "C 3.88 -2.24 0.00", "C 3.84 2.22 0.00", "C -3.92 -0.76 0.00", "C -3.88 -2.24 0.00", "C -2.61 -3.01 0.00", "C -2.66 -0.03 0.00", "C -1.54 -0.89 0.00", "C -3.84 2.22 0.00", "C -2.58 1.49 0.00", "C 0.00 -4.43 0.00", "C -1.36 -2.29 0.00", "C 0.00 -2.98 0.00"]}, "run_times": ["relaxation with r²SCAN+rVV10 in our DFT code (2 atoms): 4 s on 8 vCPUs (AMD EPYC).", "starting structures, relaxed by the learned potential PET-MAD-S 1.6 (71 atoms): 55 s on 4 vCPUs (AMD EPYC).", "r²SCAN+rVV10 relaxations in our DFT code, with searches for lower electronic states, 17 runs (71 to 72 atoms): 135 to 521 s each on 16 vCPUs (AMD EPYC, Intel Xeon).", "a search for resting places and paths, by the learned potential PET-MAD-S 1.6 (72 atoms): 160 s on 8 vCPUs (AMD EPYC).", "r²SCAN+rVV10 climbing elastic band in our DFT code, with a search for lower electronic states at its top (72 atoms): 430 s on 16 vCPUs (AMD EPYC).", "single points in our DFT code, with searches for lower electronic states, by r²SCAN+rVV10, rev-vdW-DF2, RPBE, 4 runs (1 to 72 atoms): 31 to 673 s each on 16 vCPUs (AMD EPYC).", "HSE06+rVV10 single point in our DFT code, started from r²SCAN+rVV10's, with searches for lower electronic states, 4 runs (1 to 72 atoms): 22 to 33 s each on one H200.", "single points in our DFT code, with searches for lower electronic states, by r²SCAN+rVV10 (71 atoms): 166 s on 16 vCPUs (AMD EPYC).", "r²SCAN+rVV10 relaxation of the solid metal in our DFT code (1 atoms): 8 s on 8 vCPUs (AMD EPYC)."]}